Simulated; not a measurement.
{"formula": "Rb2PdBr3Cl", "space_group": "Amm2", "property": "effective masses", "method": {"name": "r²SCAN+rVV10 without spin–orbit coupling or phonons, as the bare bands' conductivity masses, averaged over each edge's carriers at 300 K", "program": "The DFT code and BoltzTraP2 26.3.1"}, "notes": ["A carrier's mass is the harmonic mean over directions.", "The distance to the next band is the least at one k-point, among the states within 0.1 eV of the edge.", "Coordinates of k are in the reciprocal axes of the conventional cell.", "The remaining notes are on the crystal's structure and ground state.", "In our tests on compounds of Rh, Ir, Pd, Pt or Au with oxygen or a halogen, the gap in r²SCAN+rVV10 was typically 30 to 50% narrower than HSE06's, which may itself be too wide."], "caution": "Some of these results are doubtful; see the notes after them.", "structure": {"cell": {"a": 4.406, "b": 10.229, "c": 10.753}, "sites": [["Rb", "4d", 0, 0.2395, 0], ["Pd", "2b", 0.5, 0, 0.2503], ["Br", "2b", 0.5, 0, 0.4773], ["Br", "4e", 0.5, 0.2404, 0.2501], ["Cl", "2b", 0.5, 0, 0.0329]], "relaxed_in": "r²SCAN+rVV10", "starting_structure": "a calculated one from the Open Quantum Materials Database"}, "values": {"electron_mass_mₑ": 0.94, "electron_masses_by_direction_mₑ": {"along b": 0.61, "along c": 0.71, "along a": 9.2}, "electron_density_of_states_mass_mₑ": 1.5, "effective_density_of_conduction_states_at_300_K_per_cm3": 4.4e+19, "conduction_bottom_at": "zone-boundary point k = (0, 0, 1)", "distance_to_the_next_conduction_band_eV": 3.98, "hole_mass_mₑ": 6.0, "hole_masses_by_direction_mₑ": {"along a": 2.2, "along c": 34, "along b": 39}, "hole_density_of_states_mass_mₑ": 7.0, "effective_density_of_valence_states_at_300_K_per_cm3": 4.7e+20, "valence_top_at": "zone-boundary point k = (0, 0, 1)", "distance_to_the_next_valence_band_eV": 0.07}, "ground_state": {"method": "r²SCAN+rVV10", "program": "dft", "energy_above_hull_meV_per_atom": 1, "magnetic_order": "none"}, "notes_on_the_results": {"notes": ["The gap of these bands, 1.52 eV, is well under HSE06's with spin–orbit coupling, 2.62, so their edges may be other states than the real ones, or have other shapes."], "on_the_method": {"known_error": "We have no test on bands as narrow as its holes', whose masses depend strongly on the functional, and whose real carriers often hop as small polarons."}}, "run_times": {"this_property": ["r²SCAN+rVV10 single point with band energies (7 atoms, 45 k-points, bands at 47 k-points): 14 s on 4 vCPUs (AMD EPYC).", "r²SCAN+rVV10 single point with band energies, 4 runs (7 atoms, 45 k-points): from 9 s (bands at 240 k-points) to 18 s (bands at 320 k-points) on 16 vCPUs (AMD EPYC), summing to 52 s.", "BoltzTraP2, band interpolation and Boltzmann transport (7 atoms, 5 bands, 480 irreducible k-points): 6 s on 4 vCPUs (AMD EPYC).", "Together these used 15 vCPU-minutes."]}}